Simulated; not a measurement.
{"formula": "Sc2RuAl", "space_group": "P4/mmm", "property": "plasma frequency and Fermi velocity", "method": {"name": "r²SCAN", "program": "The DFT code and BoltzTraP2 26.3.1", "known_error": "In our tests on 28 metals, its plasma frequencies missed the measured ones by 13% in the median and were mostly too high, most of all in the magnets Fe and FeSn, at 1.7 and 2.6 times the measured."}, "notes": ["BoltzTraP2 interpolated the bands from 256 irreducible k-points. The sums over the Fermi surface are at 300 K, without spin–orbit coupling. The plasma frequency is Drude's, unscreened. All electrons are taken to have one mean free path λ, which isn't calculated. Correlations that make electrons heavier are left out."], "caution": "The crystal's structure or ground state is in some doubt; see the notes after the results.", "values": {"plasma_frequency_eV": 4.53, "rms_fermi_velocity_1e5_m_per_s": 6.1, "resistivity_times_mean_free_path_1e-16_ohm_m2": 15.4, "lowest_plasma_frequency_eV": 4.28, "highest_plasma_frequency_eV": 4.98, "resistivity_times_mean_free_path_along_best_axis_1e-16_ohm_m2": 13.7, "resistivity_times_mean_free_path_along_worst_axis_1e-16_ohm_m2": 16.3}, "structure": {"cell": {"a": 3.294, "c": 6.596}, "sites": [["Sc", "2g", 0, 0, 0.2272], ["Ru", "1c", 0.5, 0.5, 0], ["Al", "1d", 0.5, 0.5, 0.5]], "relaxed_in": "r²SCAN", "starting_structure": "a calculated one from the Open Quantum Materials Database"}, "ground_state": {"method": "r²SCAN", "program": "dft", "energy_above_hull_meV_per_atom": 0, "magnetic_order": "none"}, "notes_on_the_results": {"notes": ["The plasma frequency is 4.28 eV in the ab plane and 4.98 along c, with a root mean square of 4.53. On their own k-mesh, these sums have 0.38 states per eV and atom at the Fermi level.", "The resistivity times λ is 16.3 × 10⁻¹⁶ Ω m² in the ab plane and 13.7 along c, with a harmonic mean of 15.4.", "The remaining notes are on the crystal's structure and ground state.", "Learned potentials relaxed some other structures of this formula and put them higher, and DFT didn't calculate them, so one may still be lower."]}, "run_times": {"this_property": ["r²SCAN single point with band energies, 3 runs (4 atoms, 576 k-points): from 10 s (bands at 108 k-points) to 13 s (bands at 256 k-points) on 4 vCPUs (AMD EPYC), summing to 33 s.", "BoltzTraP2, band interpolation and Boltzmann transport, 2 runs (4 atoms, 2 bands): 7 s (108 irreducible k-points) and 7 s (256 irreducible k-points) on 4 vCPUs (AMD EPYC).", "Together these used 3.1 vCPU-minutes."]}}